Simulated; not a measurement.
{"formula": "AuAsO4", "space_group": "C2/c", "property": "effective masses", "method": {"name": "r²SCAN without spin–orbit coupling or phonons, as the bare bands' conductivity masses, averaged over each edge's carriers at 300 K", "program": "The DFT code and BoltzTraP2 26.3.1"}, "notes": ["A carrier's mass is the harmonic mean over directions.", "The distance to the next band is the least at one k-point, among the states within 0.1 eV of the edge.", "Spin–orbit coupling on its heavy atoms can change the masses markedly.", "Coordinates of k are in the reciprocal axes of the conventional cell.", "The remaining notes are on the crystal's structure and ground state.", "In our tests on compounds of Rh, Ir, Pd, Pt or Au with oxygen or a halogen, the gap in r²SCAN was typically 30 to 50% narrower than HSE06's, which may itself be too wide."], "caution": "Some of these results are doubtful; see the notes after them.", "structure": {"cell": {"a": 8.029, "b": 5.881, "c": 7.849, "beta": 96.34}, "sites": [["Au", "4c", 0.25, 0.25, 0], ["As", "4e", 0, 0.0658, 0.25], ["O", "8f", 0.0212, 0.229, 0.0742], ["O", "8f", 0.1808, 0.086, 0.7826]], "relaxed_in": "r²SCAN", "starting_structure": "a calculated one from the Materials Project"}, "values": {"electron_mass_mₑ": 4.0, "electron_masses_by_direction_mₑ": {"at 21° from c": 2.8, "at 21° from the normal to the bc plane": 4.8, "along b": 5.2}, "electron_density_of_states_mass_mₑ": 5.2, "effective_density_of_conduction_states_at_300_K_per_cm3": 3e+20, "conduction_bottom_at": "near k = (0.86, 0, −0.33)", "distance_to_the_next_conduction_band_eV": 0.0, "hole_mass_mₑ": 2.7, "hole_masses_by_direction_mₑ": {"at 36° from a": 1.5, "at 36° from the normal to the ab plane": 2.9, "along b": 14}, "hole_density_of_states_mass_mₑ": 3.5, "effective_density_of_valence_states_at_300_K_per_cm3": 1.6e+20, "valence_top_at": "zone-boundary point k = (1, 0, 0)", "distance_to_the_next_valence_band_eV": 0.2}, "ground_state": {"method": "r²SCAN", "program": "dft", "energy_above_hull_meV_per_atom": 0, "magnetic_order": "none"}, "notes_on_the_results": {"on_the_method": {"known_error": "We have no test on bands as narrow as its electrons', whose masses depend strongly on the functional, and whose real carriers often hop as small polarons."}}, "run_times": {"this_property": ["r²SCAN single point with band energies, 2 runs (12 atoms, 48 k-points): 5 s (bands at 1 k-point) and 10 s (bands at 88 k-points) on 4 vCPUs (AMD EPYC).", "r²SCAN single point with band energies, 4 runs (12 atoms, 48 k-points): from 7 s (bands at 261 k-points) to 18 s (bands at 320 k-points) on 16 vCPUs (AMD EPYC), summing to 58 s.", "BoltzTraP2, band interpolation and Boltzmann transport (12 atoms, 6 bands, 603 irreducible k-points): 10 s on 4 vCPUs (Intel Xeon).", "Together these used 17 vCPU-minutes."]}}